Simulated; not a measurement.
{"formula": "K2AgCl2F2", "space_group": "Cmce", "property": "relaxed structure and formation energy", "method": {"name": "r²SCAN", "program": "dft", "known_error": "On oxides and halides in our tests, it missed measured formation enthalpies by 0.07 eV per atom and volumes by 1% on average. Its competing phases and elements may have used any of our builds. Put on one zero, their energies agreed within 0.13 meV per atom in nine of ten, but about one magnetic run in fifty ended in another state."}, "notes": ["The hull is built from a list of measured and predicted phases of these elements, in the same method. Most of those were relaxed by a learned potential and then loosely by DFT, which in a few left the potential's cell as it was.", "In our tests the cohesive energies of 22 transition metals missed by 0.4 eV per atom on average, and a compound carries its elements' errors in proportion.", "The formation energy is relative to bcc K, fcc Ag, Cl₂ molecules and F₂ molecules.", "Its gap is called direct or indirect in the zone of the magnetic cell, which is twice as large as the crystal's primitive cell and folds its bands.", "r²SCAN can choose the wrong magnetic order, or give one to a crystal that really has none."], "caution": "Some of these results are doubtful; see the notes after them.", "values": {"formation_energy_eV_per_atom": -1.945, "energy_above_hull_meV_per_atom": 0, "cohesive_energy_eV_per_atom": 3.22, "band_gap_eV": 0.58, "gap_is_direct": false, "least_direct_gap_eV": 0.66, "density_g_per_cm3": 3.18, "volume_Å3_per_atom": 21.97, "magnetic_order": "antiferromagnetic", "kind_of_order_is_decided_in_this_method": false, "net_moment_μB_per_formula_unit": 0.0, "dimensions_of_bonding": 3, "is_polar": false, "nearest_neighbours_Å": {"Ag–F": 2.11, "Ag–Cl": 2.48, "K–F": 2.78}, "neighbours": {"K": "4 F (2 at 2.78 and 2 at 3.07 Å) and 5 Cl (1 at 3.22, 2 at 3.25 and 2 at 3.26 Å)", "Ag": "4 F (2 at 2.11 and 2 at 2.42 Å, the nearest two 180° apart) and 2 Cl at 2.48 Å [AgF₄Cl₂ octahedron, uneven bonds]", "Cl": "1 Ag at 2.48 Å and 5 K (1 at 3.22, 2 at 3.25 and 2 at 3.26 Å)", "F": "2 Ag at 2.11 and 2.42 Å (171° apart) and 4 K (2 at 2.78 and 2 at 3.07 Å)"}, "shortest_distances_of_other_pairs_Å": {"K–Ag": 3.69, "K–K": 3.7}, "lowest_mixture_of_other_formulas": [{"formula": "KAgCl3", "space_group": "Pnma", "share_of_atoms": 0.476, "formation_energy_eV_per_atom": -1.275, "structure_is_from": "Alexandria"}, {"formula": "K2AgF4", "space_group": "P2_1/c", "share_of_atoms": 0.333, "formation_energy_eV_per_atom": -2.307, "structure_is_from": "the Materials Project"}, {"formula": "KF", "space_group": "Fm-3m", "share_of_atoms": 0.191, "formation_energy_eV_per_atom": -2.929, "structure_is_from": "the Materials Project"}], "energy_above_that_mixture_meV_per_atom": -11}, "structure": {"cell": {"a": 15.089, "b": 6.397, "c": 6.374}, "sites": [["K", "8d", 0.3772, 0, 0], ["Ag", "4a", 0, 0, 0], ["Cl", "8d", 0.1641, 0, 0], ["F", "8f", 0, 0.2126, 0.2539]], "relaxed_in": "r²SCAN", "before_relaxation": {"source": "a calculated one, made by putting other elements into a structure from the Materials Project or the Crystallography Open Database and relaxing it with the learned potential PET-OMat", "space_group": "Cmce", "cell": {"a": 15.267, "b": 6.491, "c": 6.492}, "sites": [["K", "8d", 0.3777, 0, 0], ["Ag", "4a", 0, 0, 0], ["Cl", "8d", 0.1626, 0, 0], ["F", "8f", 0, 0.2369, 0.2384]]}}, "notes_on_the_results": {"notes": ["DFT reaches this structure both by itself and after a learned potential has taken the relaxation's first steps. No distortion of lower symmetry was looked for, except any that an order of spins or orbitals brings, so the crystal may be unstable against one.", "Through its 2 Cl and 4 F, Ag shares corners with 4 Ag (Ag–F–Ag 171°). That count leaves out K.", "Another structure of this formula, one from Alexandria in space group I4/mmm, lies 8 meV per atom above the crystal.", "The magnetic order is undecided, since the lowest states are too close to rank with confidence.", "The gap depends on the order: in r²SCAN and on the same k-points, another state, with a net moment of 1.0 μB per formula unit, has a gap that is 0.07 eV narrower.", "Without a U, the gap in r²SCAN of a compound with moments on an open d shell can be several times too narrow."]}, "run_times": {"relaxation_and_ground_state": ["The learned potential PET-MAD, first guess at the structure, which DFT may not use (14 atoms): 16 s on 4 vCPUs (AMD EPYC).", "r²SCAN single point, 7 runs (14 atoms): from 11 s (64 k-points, light settings) to 42 s (100 k-points, spin-polarised, light settings) on 4 vCPUs (Intel Xeon), summing to 3.3 min.", "r²SCAN single point, 12 runs (spin-polarised): from 5 s (14 atoms, 64 k-points, light settings) to 3.0 min (56 atoms, 64 k-points, light settings) on 16 vCPUs, summing to 4.9 min.", "r²SCAN relaxation, 3 runs (14 atoms, spin-polarised): from 20 s (36 k-points, 6 steps) to 44 s (72 k-points, 11 steps) on 16 vCPUs, summing to 95 s.", "r²SCAN single point with band energies, 3 runs (28 atoms, 64 k-points, spin-polarised): from 35 s (bands at 76 k-points) to 79 s (bands at 74 k-points) on 16 vCPUs, summing to 2.6 min.", "Together these used 2.7 vCPU-hours."]}}